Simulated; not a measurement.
{"formula": "Mn3SiO4F2", "space_group": "Pnma", "property": "surface energy and band edges", "of": {"face": "(1 0 0)", "termination": "2 F, with MnO at 0.57 Å beneath it as cut"}, "method": {"name": "r²SCAN+U (U = 1.7 eV on Mn) on a slab, with HSE06 for the band edges that are marked so", "program": "dft", "known_error": "Magnets with a gap are untested, and on ten faces of other crystals ionisation energies were on average 0.8 eV too low in r²SCAN and 0.4 eV off in HSE06, and up to 1.7 and 1.1 too low. No slab in those tests had a U."}, "notes": ["The slab was started in the crystal's magnetic order, and no other was tried at the face.", "The band edges are the crystal's own, and leave out the face's states in the gap.", "The moments are sizes, for each element's outermost atoms, however deep those lie. Each is within a sphere whose radius is about 0.4 of its atom's shortest bond, so a change in that bond at the face changes the value by that alone.", "The cut breaks 8.9 Mn–F (2.12 Å) and 4.5 Mn–O (2.10 Å) bonds per nm², for the two new faces together.", "With a U, the d or f electrons at a face may have several states, and no other was sought.", "The slab is bare and stoichiometric. A learned potential (PET-OMat) chose its cut and starting positions, from which r²SCAN+U relaxed it, with its middle held. A reconstruction may have been missed.", "The remaining notes are on the crystal's structure and ground state.", "In our tests on oxides of divalent Mn or Ni, the gap in r²SCAN with a U was mostly too narrow, by up to 1.8 eV.", "r²SCAN+U can choose the wrong magnetic order, or give one to a crystal that really has none."], "values": {"surface_energy_J_per_m2": 0.75, "ionisation_energy_eV": 5.97, "electron_affinity_eV": 2.95, "ionisation_energy_hse06_eV": 6.64, "electron_affinity_hse06_eV": 2.58, "gap_at_face_eV": 2.7, "filled_surface_states_above_valence_top_eV": 0.32, "tensile_surface_stress_averaged_over_directions_N_per_m": 0.7, "outer_atoms_move_out_from_slab_middle_A": {"F": -0.12}, "moment_within_spheres_of_topmost_atoms_μB": {"Mn": 4.08}, "their_moment_within_spheres_in_the_crystal_μB": {"Mn": 4.22}}, "structure": {"cell": {"a": 10.789, "b": 9.195, "c": 4.87}, "sites": [["Mn", "4c", 0.088, 0.25, 0.0062], ["Mn", "8d", 0.1375, 0.5695, 0.486], ["Si", "4c", 0.2787, 0.25, 0.4218], ["O", "4c", 0.2767, 0.25, 0.754], ["O", "4c", 0.4178, 0.25, 0.2849], ["O", "8d", 0.2091, 0.1096, 0.2794], ["F", "8d", 0.0323, 0.0831, 0.7326]], "relaxed_in": "r²SCAN+U (U = 1.7 eV on Mn)", "starting_structure": "a calculated one from the Materials Project", "slab": {"atoms": 80, "thickness_A": 21.6, "surface_cell": {"a": 4.87, "b": 9.2, "gamma": 90.0}}}, "ground_state": {"method": "r²SCAN+U", "program": "dft", "energy_above_hull_meV_per_atom": 0, "magnetic_order": "antiferromagnetic"}, "run_times": {"this_property": ["The learned potential PET-OMat, first guess at the structure, which DFT may not use (40 atoms): 18 s on 4 vCPUs (Intel Xeon).", "The learned potential PET-OMat, screening and relaxations of candidate slabs, 5 runs: from 6 s (at most 96 atoms) to 12 min (at most 200 atoms, 9 faces) on 16 vCPUs, summing to 18 min.", "r²SCAN+U relaxation in a fixed cell, 6 runs (spin-polarised, cell with vacuum): from 45 s (40 atoms, 8 k-points, 5 steps) to 6.1 min (200 atoms, 4 k-points, 6 steps) on 16 vCPUs (Intel Xeon), summing to 16 min.", "r²SCAN+U single point, 12 runs (spin-polarised): from 19 s (40 atoms, 30 k-points) to 2.9 min (200 atoms, 5 k-points, cell with vacuum) on 16 vCPUs, summing to 13 min.", "r²SCAN+U single point with band energies, 5 runs (spin-polarised): from 13 s (40 atoms, 20 k-points, bands at 1 k-point) to 12 min (200 atoms, 5 k-points, bands at 14 k-points, cell with vacuum) on 16 vCPUs (Intel Xeon), summing to 19 min.", "HSE06 single point, 4 runs (spin-polarised): from 67 s (40 atoms, 12 k-points) to 9.2 min (120 atoms, 3 k-points, cell with vacuum) on 16 vCPUs (Intel Xeon), summing to 18 min.", "Together these used 23 vCPU-hours.", "These runs were for 3 cuts of its faces together."]}}